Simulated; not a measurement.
{"formula": "Ni9Ga2Sb", "space_group": "P4/mmm", "property": "Bader charges", "method": {"name": "r²SCAN, with Bader's analysis of the density", "program": "our DFT code", "known_error": "In our tests on over 100 crystals, our DFT code's and VASP's mean charges of an element differed by 0.01 e in the median, and by about 0.3 e at most, in perchlorates, where our DFT code's match a calculation with all the electrons."}, "notes": ["A Bader charge is not an oxidation state: in a salt it's usually smaller, and in an alloy it also counts how the atoms share the space.", "Our own script averages the atoms' charges, and gives any maximum of the density on a bond between two like atoms of a non-metal or metalloid to those atoms.", "Electrons between the atoms, as in an electride, count as an atom's unless the density has a maximum there.", "The values leave out spin–orbit coupling."], "caution": "The crystal's structure or ground state is in some doubt; see the notes after the results.", "structure": {"cell": {"a": 3.599, "c": 10.712}, "sites": [["Ni", "1a", 0, 0, 0], ["Ni", "2e", 0, 0.5, 0.5], ["Ni", "2g", 0, 0, 0.3375], ["Ni", "4i", 0, 0.5, 0.1764], ["Ga", "2h", 0.5, 0.5, 0.3395], ["Sb", "1c", 0.5, 0.5, 0]], "relaxed_in": "r²SCAN", "starting_structure": "a calculated one from the Alexandria database"}, "values": {"mean_charges_e": {"Ni": -0.14, "Ga": 0.45, "Sb": 0.37}, "mean_basin_volumes_Å3": {"Ni": 11.2, "Ga": 11.1, "Sb": 15.7}}, "ground_state": {"method": "r²SCAN", "program": "our DFT code", "energy_above_hull_meV_per_atom": 4, "magnetic_order": "antiferromagnetic", "kind_of_order_is_decided_in_this_method": false}, "notes_on_the_results": {"notes": ["The remaining notes are on the crystal's structure and ground state.", "The magnetic order is undecided, since the lowest states are too close to rank with confidence. DFT often gives a metal weak moments that the real one lacks, so this one's may not be real."]}, "run_times": {"this_property": ["Our DFT code, r²SCAN single point with Bader charges (24 atoms, 392 k-points, spin-polarised): 84 s on 16 vCPUs (AMD EPYC)."]}}